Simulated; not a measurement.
{"formula": "Gd2MoO6", "space_group": "C2/c", "property": "orbital make-up of the electronic states", "method": {"name": "r²SCAN, with Löwdin's projections of the states", "program": "our DFT code", "known_error": "In our tests on 61 crystals, our DFT code and VASP agreed within 0.05 eV on a centre and 1 point on a share nine times in ten, but another choice of orbitals often changes a share by 10 to 60% of itself, and typically moves a centre by 0.1 eV, or by 0.3 for an early metal's d and 0.7 for a metal's p."}, "notes": ["Our DFT code projects the states on free atoms' orbitals, made orthogonal by Löwdin's method, and our own script averages over energy, so counts and shares are approximate.", "A shell's centre is the mean energy of the middle 80% of its filled states, over all its element's atoms, and its marks are the means around their 10% and 90% points. Its count includes its share of the bonds, so a formally empty shell has one too.", "What a shell has below the lowest energy that is counted, as in the 2s bands of N, O and F, is left out, so its count can be short.", "r²SCAN puts Gd's filled 4f states about 3 eV too high, and its empty ones too low.", "Energies are from the valence-band top, and states are counted down to −12 eV. A shell may have gaps between its marks, so its centre is a mean and needn't be a level. Weight in a distant band can pull a mark far out, and the centre too.", "The shares of the highest filled and the lowest empty state are means over any states that are degenerate with them. Those within 0.3 eV can differ, since a flatter band nearby can outweigh that state.", "The rest of the states lies in shells that aren't named, such as most elements' outer s, or in no orbital, as between the atoms. Most metals' empty p shells aren't projected on, so their neighbours' counts and shares take in part of that weight.", "The d shell of Gd is wide enough to take in part of the neighbours' states, so its weight in the filled states can be too high.", "These states are calculated without spin–orbit coupling, which would split Gd 4f.", "The remaining notes are on the crystal's structure and ground state.", "The gap in r²SCAN is typically 20 to 30% too narrow, by our tests.", "r²SCAN can choose the wrong magnetic order, or give one to a crystal that really has none."], "caution": "The crystal's structure or ground state is in some doubt; see the notes after the results.", "structure": {"cell": {"a": 16.543, "b": 11.182, "c": 5.421, "beta": 108.27}, "sites": [["Gd", "4e", 0, 0.1097, 0.25], ["Gd", "4e", 0, 0.6349, 0.25], ["Gd", "8f", 0.1689, 0.1166, 0.881], ["Mo", "8f", 0.1544, 0.3588, 0.4395], ["O", "8f", 0.073, 0.2367, 0.5862], ["O", "8f", 0.0808, 0.4668, 0.4848], ["O", "8f", 0.092, 0.0175, 0.0795], ["O", "8f", 0.1063, 0.2794, 0.1385], ["O", "8f", 0.2276, 0.2971, 0.7359], ["O", "8f", 0.2337, 0.4469, 0.3618]], "relaxed_in": "r²SCAN", "starting_structure": "a calculated one from the Materials Project"}, "values": {"filled_shells": {"Gd 5d": {"electrons_per_atom": 1.1, "centre_eV": -2.88, "lower_mark_eV": -5.2, "upper_mark_eV": -1.1}, "Gd 4f": {"electrons_per_atom": 7.1, "centre_eV": -2.44, "lower_mark_eV": -3.0, "upper_mark_eV": -1.6}, "Mo 4d": {"electrons_per_atom": 3.4, "centre_eV": -5.01, "lower_mark_eV": -5.7, "upper_mark_eV": -3.6}, "O 2p": {"electrons_per_atom": 4.8, "centre_eV": -2.7, "lower_mark_eV": -5.1, "upper_mark_eV": -0.9}}, "shares_within_0.3_eV_of_the_valence_band_top_percent": {"O 2p": 81, "Gd 4f": 12, "Gd 5d": 4, "the rest": 2}, "shares_within_0.3_eV_of_the_conduction_band_bottom_percent": {"Mo 4d": 59, "O 2p": 29, "Gd 5d": 6, "Gd 4f": 1, "the rest": 5}, "shares_of_the_highest_filled_state_percent": {"O 2p": 87, "Gd 4f": 7, "Gd 5d": 3, "the rest": 2}, "shares_of_the_lowest_empty_state_percent": {"Mo 4d": 60, "O 2p": 27, "Gd 5d": 4, "Gd 4f": 1, "the rest": 8}}, "ground_state": {"method": "r²SCAN", "program": "our DFT code", "energy_above_hull_meV_per_atom": 0, "magnetic_order": "antiferromagnetic", "kind_of_order_is_decided_in_this_method": false}, "notes_on_the_results": {"notes": ["The remaining notes are on the crystal's structure and ground state.", "The magnetic order is undecided, since the lowest states are too close to rank with confidence."]}, "run_times": {"this_property": ["Our DFT code, r²SCAN single point with density of states (36 atoms, 45 k-points, 396-point k-mesh for the density of states, spin-polarised): 9.9 min on 16 vCPUs (AMD EPYC)."]}}